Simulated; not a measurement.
{"formula": "CsRb5Cl6", "space_group": "C2/m", "property": "relaxed structure and formation energy", "method": {"name": "r²SCAN+rVV10", "program": "dft"}, "notes": ["A learned potential took the relaxation's first steps, and DFT finished it. No distortion of lower symmetry was looked for, except any that an order of spins or orbitals brings, so the crystal may be unstable against one.", "The hull is built from a list of measured and predicted phases of these elements, in the same method. Most of those were relaxed by a learned potential and then loosely by DFT, which in a few left the potential's cell as it was.", "A label such as Rb1 counts that element's sites, in the structure's order.", "The formation energy is relative to bcc Cs, bcc Rb and Cl₂ molecules.", "Our list of phases has no other structure of this formula, so none was compared.", "The gap of a halide in r²SCAN+rVV10 is typically 25 to 35% too narrow, by our tests."], "values": {"formation_energy_eV_per_atom": -2.277, "energy_above_hull_meV_per_atom": 14, "cohesive_energy_eV_per_atom": 3.34, "band_gap_eV": 5.49, "gap_is_direct": true, "least_direct_gap_eV": 5.49, "density_g_per_cm3": 2.96, "volume_Å3_per_atom": 36.14, "magnetic_order": "none", "dimensions_of_bonding": 3, "is_polar": false, "nearest_neighbours_Å": {"Rb–Cl": 3.22, "Cs–Cl": 3.4}, "neighbours": {"Cs": "6 Cl at 3.40 Å [CsCl₆ octahedron]", "Rb1": "6 Cl (2 at 3.22 and 4 at 3.31 Å) [RbCl₆ octahedron, angles 87 to 93°]", "Rb2": "6 Cl (2 at 3.29 and 4 at 3.30 Å) [RbCl₆ octahedron]", "Rb3": "6 Cl (2 at 3.24, 2 at 3.30 and 2 at 3.32 Å) [RbCl₆ octahedron]", "Cl1": "5 Rb (1 at 3.22 and 4 at 3.30 Å) and 1 Cs at 3.40 Å", "Cl2": "5 Rb at 3.24 to 3.32 Å and 1 Cs at 3.40 Å"}, "lowest_mixture_of_other_formulas": [{"formula": "RbCl", "space_group": "Pm-3m", "share_of_atoms": 0.833, "formation_energy_eV_per_atom": -2.282, "structure_is_from": "the Materials Project"}, {"formula": "CsCl", "space_group": "Pm-3m", "share_of_atoms": 0.167, "formation_energy_eV_per_atom": -2.341, "structure_is_from": "the Materials Project"}], "energy_above_that_mixture_meV_per_atom": 14}, "structure": {"cell": {"a": 8.103, "b": 14.027, "c": 8.096, "beta": 109.51}, "sites": [["Cs", "2a", 0, 0, 0], ["Rb", "2d", 0, 0.5, 0.5], ["Rb", "4g", 0, 0.3328, 0], ["Rb", "4h", 0, 0.1643, 0.5], ["Cl", "4i", 0.2587, 0, 0.7454], ["Cl", "8j", 0.2428, 0.3283, 0.7442]], "relaxed_in": "r²SCAN+rVV10", "before_relaxation": {"source": "a calculated one from the Alexandria database", "space_group": "C2/m", "cell": {"a": 8.28, "b": 14.336, "c": 8.28, "beta": 109.51}, "sites": [["Cs", "2a", 0, 0, 0], ["Rb", "2d", 0, 0.5, 0.5], ["Rb", "4g", 0, 0.3332, 0], ["Rb", "4h", 0, 0.1657, 0.5], ["Cl", "4i", 0.2567, 0, 0.7449], ["Cl", "8j", 0.2447, 0.3293, 0.7457]]}}, "notes_on_the_results": {"notes": ["The RbCl in the mixture lies 5 meV per atom below its usual form, which is in space group Fm-3m (COD 9009736).", "The relaxed crystal is itself among the listed phases, one from Alexandria.", "No moments survive from a start with parallel spins.", "The band gap is direct, at Γ."], "on_the_method": {"known_error": "On compounds with a large volume per atom in our tests, it missed measured formation enthalpies by 0.06 eV per atom and volumes by 1.7% on average. Its competing phases and elements may have used any of our builds. Put on one zero, their energies agreed within 0.13 meV per atom in nine of ten, but about one magnetic run in fifty ended in another state."}}, "run_times": {"relaxation_and_ground_state": ["The learned potential PET-MAD, first guess at the structure, which DFT may not use (12 atoms): 11 s on 4 vCPUs (Intel Xeon).", "r²SCAN+rVV10 single point (12 atoms, 3×3×3 k-mesh, spin-polarised): 13 s on 4 vCPUs (AMD EPYC).", "r²SCAN+rVV10 relaxation, 2 runs (12 atoms): 7 s (96 k-points, 2 steps) and 8 s (3×3×3 k-mesh, 5 steps) on 16 vCPUs (AMD EPYC).", "r²SCAN+rVV10 single point with band energies (12 atoms, 3×3×3 k-mesh, bands at 75 k-points): 11 s on 16 vCPUs (Intel Xeon).", "r²SCAN+rVV10 single point with band energies (12 atoms, 3×3×3 k-mesh, bands at 5 k-points): 10 s on 4 vCPUs (AMD EPYC).", "Together these used 9.2 vCPU-minutes."]}}